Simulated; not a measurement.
{"formula": "RbNbTe2", "space_group": "P-6m2", "property": "band gap's change with temperature", "method": {"name": "the non-adiabatic theory of Allen, Heine and Cardona, with r²SCAN's electrons and harmonic phonons from displaced atoms in a supercell, and a learned potential's thermal expansion", "program": "VASP 6.6.1, with our DFT code for the Born charges, the electronic permittivity and the expansion's effect on the gap; UPET 0.3.1 for the learned potentials; phonopy 4.13.0 to test the phonons; and our own scripts for the force constants, the longest polar waves, Fröhlich's estimate and the expansion", "known_error": "In our tests on tetrahedral group IV, III–V and II–VI semiconductors, 12 slopes near 300 K were typically 12% off measurement, mostly too gentle, and 15 zero-point shifts 40% off (most against the values in Miglio et al., arXiv:2011.12765), mostly too large in size, but other crystals may err far more: in LiH the method missed nearly all of the gap's measured fall from 0 to 300 K."}, "notes": ["Each shift, and each change of the cell, is from the static crystal, whose atoms are at rest. A band edge's shift is positive upward in energy. The edges' wave vectors are the ground state's, and a real or warm crystal may order its valleys otherwise. Excitons, spin–orbit coupling and the phonons' anharmonicity are left out.", "The thermal expansion is by the quasi-harmonic approximation to first order, in the learned potential PET-OMAD, on a structure that the potential relaxed and DFT didn't. Its strains are put on the cell that is given, and DFT gives their effect on the gap.", "Such potentials' expansions are typically 10 to 20% off measurement, and sometimes far more, and they often err on which axis expands more.", "The phonons were calculated in one supercell, of 72 atoms and with one wave vector for its electrons, and interpolated to a mesh of 30×30×16, with a correction for longer polar waves.", "With Te, spin–orbit coupling can change an edge and its shift.", "The vibrations are calculated without rVV10, in the cell that was relaxed with it.", "Fröhlich's binding, αħω, is what the field of the polar phonons alone would give a carrier at its band edge, and is only for comparison. Its mass is the square of the mean of √m over directions and over the edge's bands, a polar phonon's energy from the edge.", "The gap at 300 K is the ground state's gap without spin–orbit coupling plus the shift, so it has that gap's error.", "The remaining notes are on the crystal's structure and ground state.", "Without spin–orbit coupling, a narrow gap in r²SCAN+rVV10 of a compound of Sb, Te, Hg or Tl can be too wide as well as too narrow."], "caution": "Some of these results are doubtful; see the notes after them.", "values": {"slope_at_300_K_meV_per_K": -0.28, "zero_point_shift_meV": -37, "shift_at_300_K_meV": -98, "change_from_0_to_300_K_meV": -61, "band_gap_at_300_K_in_r²SCAN+rVV10_eV": 0.69, "by_vibrations_at_a_fixed_lattice": {"slope_at_300_K_meV_per_K": -0.26, "zero_point_shift_meV": -33, "shift_at_300_K_meV": -91}, "by_thermal_expansion": {"slope_at_300_K_meV_per_K": -0.02, "zero_point_shift_meV": -4, "shift_at_300_K_meV": -7}, "valence_edge_at_a_fixed_lattice": {"at": "A", "slope_at_300_K_meV_per_K": -0.01, "zero_point_shift_meV": 4, "shift_at_300_K_meV": 0}, "conduction_edge_at_a_fixed_lattice": {"at": "K", "slope_at_300_K_meV_per_K": -0.27, "zero_point_shift_meV": -30, "shift_at_300_K_meV": -91}, "frohlich_coupling": {"hole": 0.25, "electron": 0.38}, "frohlich_binding_meV": {"hole": 4, "electron": 6}, "frohlich_mass_m_e": {"hole": 0.69, "electron": 0.75}, "mean_electronic_permittivity": 12.6, "mean_static_permittivity": 14.1, "mean_polar_phonon_meV": 15, "mean_phonon_meV": 16, "rms_displacement_along_one_axis_pm": {"Rb": {"0 K": 5.0, "300 K": 12.5}, "Nb": {"0 K": 3.6, "300 K": 8.0}, "Te": {"0 K": 3.6, "300 K": 8.7}}, "volume_change_in_a_learned_potential_percent": {"0 K": 0.34, "300 K": 1.27}, "axes_change_at_300_K_in_a_learned_potential_percent": {"a": 0.24, "c": 0.79}}, "structure": {"cell": {"a": 3.859, "c": 9.018}, "sites": [["Rb", "1a", 0, 0, 0], ["Nb", "1b", 0, 0, 0.5], ["Te", "2h", "1/3", "2/3", 0.307]], "relaxed_in": "r²SCAN+rVV10", "starting_structure": "a calculated one from the Alexandria database"}, "ground_state": {"method": "r²SCAN+rVV10", "program": "our DFT code", "energy_above_hull_meV_per_atom": 71, "band_gap_eV": 0.79, "band_gap_with_spin_orbit_eV": 0.77, "magnetic_order": "none"}, "notes_on_the_results": {"notes": ["A second learned potential, PET-MAD, gives its own expansion, likewise of a structure that it relaxed, which moves the gap by −1 meV at 0 K and −3 meV at 300 K, with a slope of −0.010 meV/K.", "Halving that mesh moves the shifts at 0 and 300 K by 4 and 2 meV, and the slope by 0.02 meV/K.", "Another valley lies close to the conduction edge, and may shift differently.", "In VASP's runs for the vibrations, the gap between the wave vectors of the ground state's edges is 0.79 eV before any shift."]}, "run_times": {"this_property": ["Our DFT code, r²SCAN single point (4 atoms, 256 k-points): 8 s on 4 vCPUs (Intel Xeon).", "Our DFT code, r²SCAN DFPT permittivity and Born charges with their ground state (4 atoms, 256 k-points, further k-points of its own for the field's response): 42 s on 4 vCPUs (Intel Xeon).", "The learned potential PET-OMAD, relaxation, and quasi-harmonic phonons in supercells (4-atom unit cell): 32 s on 4 vCPUs (AMD EPYC).", "Our DFT code, r²SCAN+rVV10 single point, 7 runs (4 atoms, 400 k-points): 10 to 11 s each on 4 vCPUs (Intel Xeon), summing to 72 s.", "Our DFT code, r²SCAN+rVV10 single point with band energies, 13 runs (4 atoms, 256 k-points): from 11 s (bands at 1 k-point) to 14 s (bands at 38 k-points) on 4 vCPUs (Intel Xeon), summing to 2.7 min.", "The learned potential PET-MAD, relaxation, and quasi-harmonic phonons in supercells (4-atom unit cell): 43 s on 4 vCPUs (AMD EPYC)."]}}